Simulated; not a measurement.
{"formula": "GaSnO(BO3)", "space_group": "Pnma", "property": "relaxed structure and formation energy", "method": {"name": "r²SCAN", "program": "dft", "known_error": "On oxides and halides in our tests, it missed measured formation enthalpies by 0.07 eV per atom and volumes by 1% on average. Its competing phases and elements may have used any of our builds. Put on one zero, their energies agreed within 0.13 meV per atom in nine of ten, but about one magnetic run in fifty ended in another state."}, "notes": ["A learned potential took the relaxation's first steps, and DFT finished it. No distortion of lower symmetry was looked for, except any that an order of spins or orbitals brings, so the crystal may be unstable against one.", "The values with spin–orbit coupling rest on a further run, with no atom moved. All the others leave it out.", "The hull is built from a list of measured and predicted phases of these elements, in the same method. Most of those were relaxed by a learned potential and then loosely by DFT, which in a few left the potential's cell as it was.", "A label such as O1 counts that element's sites, in the structure's order.", "Our list of phases has no other structure of this formula, so none was compared.", "The gap in r²SCAN is typically 20 to 30% too narrow, by our tests."], "values": {"formation_energy_eV_per_atom": -2.092, "energy_above_hull_meV_per_atom": 0, "cohesive_energy_eV_per_atom": 5.47, "band_gap_eV": 3.43, "gap_is_direct": false, "least_direct_gap_eV": 3.52, "density_g_per_cm3": 5.17, "volume_Å3_per_atom": 12.09, "magnetic_order": "none", "formation_energy_with_spin_orbit_eV_per_atom": -2.088, "band_gap_with_spin_orbit_eV": 3.41, "least_direct_gap_with_spin_orbit_eV": 3.5, "dimensions_of_bonding": 3, "is_polar": false, "nearest_neighbours_Å": {"B–O": 1.37, "Ga–O": 1.91, "Sn–O": 2.19}, "neighbours": {"Ga": "6 O (2 at 1.91, 2 at 2.00 and 2 at 2.03 Å) [GaO₆ octahedron, angles 82 to 98°]", "Sn": "4 O (2 at 2.19, 1 at 2.25 and 1 at 2.32 Å) [SnO₄, all to one side, with angles of 72, 79, 104 and 131°]", "B": "3 O (1 at 1.37 and 2 at 1.38 Å)", "O1": "1 B at 1.37 Å and 2 Ga at 2.03 Å", "O2": "2 Ga at 1.91 Å (100° apart) and 2 Sn at 2.25 and 2.32 Å", "O3": "1 B at 1.38 Å, 1 Ga at 2.00 Å and 1 Sn at 2.19 Å"}, "shortest_distances_of_other_pairs_Å": {"Ga–Ga": 2.92, "Ga–Sn": 3.27, "Sn–Sn": 3.93}, "lowest_mixture_of_other_formulas": [{"formula": "GaBO3", "space_group": "R-3c", "share_of_atoms": 0.714, "formation_energy_eV_per_atom": -2.343, "structure_is_from": "the Materials Project"}, {"formula": "SnO2", "space_group": "P4_2/mnm", "share_of_atoms": 0.214, "formation_energy_eV_per_atom": -1.869, "structure_is_from": "the Materials Project"}, {"formula": "Sn", "share_of_atoms": 0.071}], "energy_above_that_mixture_meV_per_atom": -18}, "structure": {"cell": {"a": 7.317, "b": 5.842, "c": 7.918}, "sites": [["Ga", "4a", 0, 0, 0], ["Sn", "4c", 0.0953, 0.25, 0.3589], ["B", "4c", 0.278, 0.25, 0.7699], ["O", "4c", 0.1655, 0.25, 0.908], ["O", "4c", 0.4018, 0.25, 0.3738], ["O", "8d", 0.1637, 0.5456, 0.2001]], "relaxed_in": "r²SCAN", "before_relaxation": {"source": "a guess, made by putting other elements into another crystal's structure, and relaxing or resizing it with learned potentials", "space_group": "Pnma", "cell": {"a": 7.321, "b": 5.845, "c": 7.936}, "sites": [["Ga", "4a", 0, 0, 0], ["Sn", "4c", 0.0939, 0.25, 0.3603], ["B", "4c", 0.2803, 0.25, 0.7726], ["O", "4c", 0.1675, 0.25, 0.9104], ["O", "4c", 0.4004, 0.25, 0.3756], ["O", "8d", 0.1612, 0.5462, 0.2027]]}}, "notes_on_the_results": {"notes": ["Through its 6 O, Ga shares edges with 2 Ga and 2 Sn, and corners with 2 Sn and 4 B. Through its 4 O, Sn shares edges with 2 Ga, and corners with 2 Ga, 2 Sn (Sn–O–Sn 125°) and 2 B. Through its 3 O, B shares corners with 4 Ga and 2 Sn.", "The formation energy is relative to α-Ga, grey Sn, α-rhombohedral B and O₂ molecules.", "The relaxed crystal is itself among the listed phases, one built by analogy with a form of PbGaBO₄.", "No moments survive from a start with parallel spins.", "The band gap is indirect, from Γ to a point near k = (0, 0.2, 0.25). At their nearest, the two edges' k-points lie 0.29 Å⁻¹ apart. The least direct gap lies at a point near k = (0, 0.13, 0). Here k is in the reciprocal axes of the conventional cell."]}, "run_times": {"relaxation_and_ground_state": ["The learned potential PET-MAD, first guess at the structure, which DFT may not use (28 atoms): 19 s on 4 vCPUs (Intel Xeon).", "r²SCAN single point, 2 runs (28 atoms): 17 s (24 k-points) and 30 s (36 k-points, spin-polarised) on 4 vCPUs (AMD EPYC).", "r²SCAN single point (28 atoms, 120 k-points): 10 s on 16 vCPUs (AMD EPYC).", "r²SCAN relaxation (28 atoms, 36 k-points, 6 steps): 16 s on 16 vCPUs (AMD EPYC).", "r²SCAN single point with band energies, 2 runs (28 atoms, 36 k-points): 9 s (bands at 28 k-points) and 12 s (bands at 56 k-points) on 16 vCPUs (AMD EPYC).", "r²SCAN single point with band energies, 2 runs (28 atoms, 36 k-points): 16 s (bands at 4 k-points) and 21 s (bands at 10 k-points) on 4 vCPUs (AMD EPYC).", "r²SCAN+SOC single point with band energies (28 atoms, 24 k-points, bands at 15 k-points): 21 s on 16 vCPUs (AMD EPYC).", "Together these used 25 vCPU-minutes."]}}